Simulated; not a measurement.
{"formula": "FeSiO3", "space_group": "Pbca", "property": "magnetic ground state among collinear orders", "method": {"name": "r²SCAN+U (U = 2.5 eV on Fe)", "program": "dft", "known_error": "On oxides and halides with a U in our tests, it told rightly whether a magnet has a net moment or is an antiferromagnet in 158 of 184, missed measured ordered moments by 0.3 μB on average, and gave an order to 10 of 11 that really have none. Its competing phases and elements may have used any of our builds. Put on one zero, their energies agreed within 0.13 meV per atom in nine of ten, but about one magnetic run in fifty ended in another state."}, "notes": ["The moments are spins alone, and a site's is that within a sphere whose radius is about 0.4 of its atom's shortest bond.", "A label such as Fe1 counts that element's sites, in the structure's order.", "The measured crystal that matches it was made under high pressure, and may be only metastable at normal pressure.", "In our tests on oxides, the gap in r²SCAN with a U missed measured ones by 0.5 eV on average, and was about as often too wide as too narrow."], "caution": "Some of these results are doubtful; see the notes after them.", "structure": {"cell": {"a": 5.258, "b": 18.475, "c": 9.092}, "sites": [["Fe", "8c", 0.1261, 0.1246, 0.1551], ["Fe", "8c", 0.1297, 0.1226, 0.5126], ["Si", "8c", 0.049, 0.7265, 0.6609], ["Si", "8c", 0.2151, 0.0262, 0.8337], ["O", "8c", 0.0381, 0.6863, 0.1587], ["O", "8c", 0.0562, 0.6863, 0.504], ["O", "8c", 0.0803, 0.552, 0.7039], ["O", "8c", 0.183, 0.1969, 0.7349], ["O", "8c", 0.1918, 0.5662, 0.9807], ["O", "8c", 0.2174, 0.5617, 0.3348]], "relaxed_in": "r²SCAN+U (U = 2.5 eV on Fe)", "starting_structure": "a measured one from the Crystallography Open Database"}, "values": {"magnetic_order": "antiferromagnetic", "kind_of_order_is_decided_in_this_method": true, "net_moment_μB_per_formula_unit": 0.0, "site_moments_μB": {"Fe1": [3.48, -3.48], "Fe2": [3.37, -3.37], "O1": [0.07, -0.07], "O2": [0.07, -0.07], "O5": [0.06, -0.06], "O6": [0.07, -0.07]}, "list_of_orders": [{"order": "the ground state's order (spins opposed in none of the Fe1–Fe2 pairs at 3.02 Å, none of the Fe1–Fe1 pairs at 3.15 Å, all of the Fe2–Fe2 pairs at 4.74 Å and all of the Fe1–Fe2 pairs at 4.85 Å)", "energy_meV_per_magnetic_atom": -1.6}, {"order": "spins opposed in none of the Fe1–Fe2 pairs at 3.02 Å, none of the Fe1–Fe1 pairs at 3.15 Å, none of the Fe2–Fe2 pairs at 4.74 Å and all of the Fe1–Fe2 pairs at 4.85 Å", "energy_meV_per_magnetic_atom": -0.8}, {"order": "spins opposed in none of the Fe1–Fe2 pairs at 3.02 Å, none of the Fe1–Fe1 pairs at 3.15 Å, half of the Fe2–Fe2 pairs at 4.74 Å and half of the Fe1–Fe2 pairs at 4.85 Å", "energy_meV_per_magnetic_atom": -0.8}, {"order": "parallel spins", "energy_meV_per_magnetic_atom": 0}, {"order": "spins opposed in all of the Fe1–Fe2 pairs at 3.02 Å, none of the Fe1–Fe1 pairs at 3.15 Å, none of the Fe2–Fe2 pairs at 4.74 Å and all of the Fe1–Fe2 pairs at 4.85 Å", "energy_meV_per_magnetic_atom": 5.3}]}, "ground_state": {"method": "r²SCAN+U", "program": "dft", "energy_above_hull_meV_per_atom": 0}, "notes_on_the_results": {"notes": ["By their coarse meshes of k-points, the list's energies can be several meV off.", "Spins are parallel out to 3.25 Å, and opposed in all of the Fe2–Fe2 pairs at 4.74 Å and in all of the Fe1–Fe2 pairs at 4.85 Å. The spins form alternating (010) layers, 4.7 Å apart.", "This is the lowest state found from 82 collinear starts. The list's distances and energies, per Fe, are from rougher runs with fewer k-points, on the structure relaxed from parallel spins. With the full k-points, and relaxed only where that promised a gain, this state lies 1.6 meV per Fe below parallel spins. Relaxing this order promised next to no gain, so its structure is the one to which the parallel start relaxed. The list leaves out further states, from −0.8 up.", "The electrons with a U may settle in several states, and this is the lowest that a search found in this cell."]}}